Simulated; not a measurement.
{"formula": "MgCd3Te4", "space_group": "P-43m", "property": "point defect", "of": {"defect": "Mg on Cd's site"}, "method": {"name": "HSE06 supercell at one k-point, with the atoms held where r²SCAN+rVV10 left them after a search in PBEsol, and corrected for its size", "program": "VASP 6.6.1, with our DFT code for the band gap and the permittivities, and pydefect 0.10.1 for the correction", "known_error": "This sort of defect wasn't checked systematically, but donors' levels deeper than 0.1 eV were 0.3 eV from measured ones on average, and anion vacancies' 0.5 eV."}, "notes": ["Charges from +2 to −2 were calculated, in a supercell of 48 atoms whose images lie 11.3 Å apart. There, at one mean-value k-point, away from Γ, VASP relaxed 14 defect structures with PBEsol, and then, with r²SCAN+rVV10, the best at each charge that the defect held. A relaxation stops, often at its first step in the second functional, once it is predicted to gain under 4 meV more in the first or 8 meV in the second, and that gain is counted. One that runs out of steps may have up to 50 meV left. The size correction (after Kumagai and Oba) uses a static permittivity of 9.5.", "An electron that might trap itself beside it wasn't sought. Places off the site weren't searched at a charge of 0, and so small an ion may lie lower at one. Only the nearest neighbours are listed, so longer bonds may be left out.", "The remaining notes are on the crystal's structure and ground state.", "The gap in r²SCAN+rVV10 is typically 20 to 30% too narrow, by our tests.", "With spin–orbit coupling a gap in r²SCAN+rVV10 is usually too narrow, so it needn't be nearer the real one than the gap without."], "structure": {"cell": {"a": 6.496}, "sites": [["Mg", "1a", 0, 0, 0], ["Cd", "3c", 0, 0.5, 0.5], ["Te", "4e", 0.2472, 0.2472, 0.2472]], "relaxed_in": "r²SCAN+rVV10", "starting_structure": "an ordered model of a disordered alloy, made by putting other elements into a structure from the Materials Project or the Crystallography Open Database and relaxing it with the learned potential PET-OMat"}, "values": {"host_band_gap_eV": 2.0, "stable_charges": [0], "transition_levels": []}, "ground_state": {"method": "r²SCAN+rVV10", "program": "our DFT code", "energy_above_hull_meV_per_atom": 2, "magnetic_order": "none"}, "repeats": [{"of": "the study of a defect in HSE06", "report": ["Our DFT code repeated one HSE06 run for each charge that counts, on the structure that was picked from VASP's runs, with its own PAW files. Counting from the valence-band top, it has no level in the gap. VASP's values are in brackets. The gap, the step from the supercell's k-point to the true valence-band top and the permittivity weren't repeated. Our DFT code's orbitals weren't examined, so VASP's runs decide which states count.", "VASP finds no donor level, and the states that our DFT code repeated give none. VASP finds no acceptor level, and the states that our DFT code repeated give none."], "run_times": {"this_calculation": ["Our DFT code, HSE06 single point, 2 runs (48 atoms, 1 k-point): 58 to 98 s each on 16 vCPUs.", "Our DFT code, r²SCAN+rVV10 single point with band energies (8 atoms, 5×5×5 k-mesh, bands at 26 k-points): 10 s on 4 vCPUs (AMD EPYC).", "Together these used 42 vCPU-minutes."]}}], "notes_on_the_results": {"notes": ["VASP then ran HSE06 on one of the defect's structures and on the perfect cell, with the atoms held. Those are the states that were stable in r²SCAN or might become so, and the hybrid hasn't tested any other charge. The valence-band top is the perfect cell's highest level, moved by r²SCAN's step from its k-point to the true top, and the gap of 2.0 eV is HSE06's by our DFT code. These values leave out spin–orbit coupling, which narrows the ground state's gap by 0.26 eV.", "The defect is neutral at every Fermi level, with no level found in the gap. No positive state was found to be stable in the gap. No negative state was found to be stable in the gap.", "Counting from the valence-band top, the study from r²SCAN+rVV10's energies, in the same gap, has no level in the gap.", "At a charge of 0, it has 4 Te at 2.80 Å, where Cd had 4 Te at 2.82 Å."]}, "run_times": {"this_property": ["Our DFT code, r²SCAN single point, 2 runs (8 atoms): 6 s (32 k-points) and 10 s (128 k-points) on 4 vCPUs (AMD EPYC).", "Our DFT code, r²SCAN single point with band energies, 3 runs (8 atoms): from 8 s (32 k-points, bands at 8 k-points) to 9 s (32 k-points, bands at 19 k-points) on 4 vCPUs (AMD EPYC), summing to 25 s.", "Our DFT code, HSE06 single point with band energies (8 atoms, 32 k-points, bands at 1 k-point): 18 s on 16 vCPUs (AMD EPYC).", "Our DFT code, r²SCAN DFPT Γ-point phonons, permittivity and Born charges with their ground state (8 atoms, 54 k-points, 54-point k-mesh for the density and further k-points of its own for the field's response): 40 s on 16 vCPUs (AMD EPYC).", "pydefect, finite-size charge corrections, 14 runs: 2 s each on 4 vCPUs (Intel Xeon), summing to 28 s.", "Its runs, timed or not, include those on the perfect crystal, and the semilocal search for the defect's structures."]}}